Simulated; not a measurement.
{"property": "XPS core-level shifts at a defect", "host": "cuprite Cu₂O", "formula": "Cu2O", "space_group": "Pn-3m", "defect": "Zn on a site of Cu next to Zn on a site of Cu", "symbol": "Zn_Cu–Zn_Cu(0)", "charge": 0, "series": ["Core-level shifts of Zn in cuprite Cu₂O", "Core-level shifts of the host's atoms around a guest on a site of Cu next to Zn on a site of Cu in cuprite Cu₂O"], "method": "Every value is calculated by DFT, and not measured, in the plane-wave PAW program VASP 6.6.1. The cell has 120 sites, on a lattice from r²SCAN in our DFT code, with one mean-value k-point, a cutoff of 410 eV, a finer grid for the density than usual and the PAW files Cu, O and Zn. The start is the lowest state of this charge in an earlier search of many sites, shapes and spins, in r²SCAN and HSE06. Its relaxation is in the meta-GGA r²SCAN, as a closed shell. That state's bonds, charges and core levels are used to choose at most three atoms, within 5.5 Å of the defect. On that structure, r²SCAN, the screened hybrid HSE06 and the GGA PBEsol give each one's binding energy as the difference of two total energies (ΔSCF), without and with a whole core hole. Its electron leaves the cell, the valence electrons relax, and the atoms and the other core electrons are held. The hole has no spin, and there is no spin–orbit coupling. Such an energy holds a constant of the PAW file, so only its shift is given, from a reference in the same supercell. Our own code aligns each cell with the perfect one by its far atoms' core levels, and takes out the potential of a charged defect's images, as Kumagai and Oba's point charges (Phys. Rev. B 89, 195205) in the crystal's calculated static permittivity. Bader charges are from critic2, with the smooth valence density summed in the whole density's basins, so they can differ from all-electron ones. The warm-ups start from neutral atoms' density, which in a charged cell draws a harmless warning from VASP's mixer (BRMIX).", "definitions": "A positive shift is to a higher binding energy. It's that between two peaks of one sample, with one Fermi level, in the limit of few defects. A defect that moves the Fermi level also moves all the peaks together, which isn't counted. A charged defect's own potential is counted, with no screening by free carriers or by a nearby defect of the other sign. The initial-state part is from the Kohn–Sham core level in the ground state, and the screening part is the rest, which is negative where the electrons screen the hole better than at the reference. The final state is the one that an SCF with a closed shell reached, and there are no satellites, widths or intensities. Few atoms lie beside a dilute defect, so a shift doesn't show that its peak could be seen. A small v is a vacancy.", "lab_check": "This method missed its lab check, whose mark was a mean miss of 25%. On 36 shifts of a host's atom with one or two known bonds changed, r²SCAN's mean miss was 0.63 eV, or 56% of the measured shifts' mean size (59% in HSE06 and 52% in PBEsol). Of the 34 that were measured at 0.3 eV or more, it gave 33 the right sign and 1 almost no shift, but it gave the smaller shift of Si–H in silicon the wrong sign. All are lines of O, C, Si, Ge or As, so no metal's line was checked, and none was measured at a lone defect in a bulk crystal. They are of the same bond at a surface, at an interface or in a film, where its strain, screening and charge differ. Our shift was too large in 13 of the 14 where our defect was charged (mostly O–H), and too small in 15 of the 22 where it was neutral. On 6 shifts between two forms of a guest, mostly in heavily doped or implanted samples, r²SCAN's mean miss was 2.55 eV (89%), with every sign right. Most of that miss is from two shifts in SiO₂ between forms of opposite charge, which it made about 2.5 times too large.", "known_error": "In our tests in r²SCAN, a cell about twice as large moved 35 shifts at 16 charged defects by a mean 0.02 eV (1.5% of their mean size) and at most 0.08, and 12 shifts at 6 neutral ones by a mean 0.04 eV (6%) and at most 0.15, at a deep defect in silicon. A cutoff of 600 eV with harder PAW files for the light elements moved 20 shifts by a mean 0.01 eV (0.7%). Like atoms' core levels in the perfect cells differ by up to 0.04 eV, and mostly by under 0.01, so a shift of under 0.1 eV means little. Searching 61 defects again, with three times the random moves, found a lower state at 7 of their 183 stable charges (4%).", "lines": [{"line": "Zn 2p", "atom": "Zn1", "which": "the defect's own Zn", "neighbours_in_r²SCAN": "2 O at 1.96 Å and 1 Zn at 2.34 Å", "Bader_charge_in_r²SCAN_e": 0.69, "against": "the line of Zn_Cu(+1) in the same crystal", "note": "With the hole in the reference the lowest empty level lies only 0.05 eV in r²SCAN above the highest filled one, at this k-point, and the far atoms feel only part of the charge that they do of a hole in the perfect crystal (66% in r²SCAN). So some charge may have fallen towards that hole, or another final state may lie close by, and this shift is less sure.", "shift_eV": {"r²SCAN": -1.46, "HSE06": -1.89}, "no_value": {"PBEsol": "Its reference gave no value. With the core hole, the far atoms feel about half of the usual charge or less, by a rough test of ours. So unless a filled defect level is only polarised, the valence band may have given the defect much of an electron, leaving a hole spread over the cell, whose energy this cell can't give."}, "agreement_between_methods": "The two methods agree on the sign. They span 0.43 eV, or 26% of their mean size.", "parts_in_r²SCAN_eV": {"initial_state": -1.56, "screening": 0.1}, "alignment_and_images_included_in_r²SCAN_eV": -0.49, "reference_sites_in_r²SCAN": [{"neighbours": "2 O at 1.85 Å", "Bader_charge_e": 1.02}]}, {"line": "O 1s", "atom": "O6", "which": "the O whose bonds the defect changes most, or one of several such, which is on or near a site of its own, 2.0 Å from the nearest part of the defect", "neighbours_in_r²SCAN": "3 Cu at 1.82 to 1.89 Å and 1 Zn at 1.96 Å", "Bader_charge_in_r²SCAN_e": -1.13, "against": "the line of O in the perfect crystal", "shift_eV": {"r²SCAN": -0.47, "HSE06": -0.5, "PBEsol": -0.45}, "agreement_between_methods": "The three methods agree on the sign. They span 0.05 eV, or 11% of their mean size.", "parts_in_r²SCAN_eV": {"initial_state": -0.31, "screening": -0.16}, "alignment_and_images_included_in_r²SCAN_eV": -0.06, "reference_sites_in_r²SCAN": [{"neighbours": "4 Cu at 1.84 Å", "Bader_charge_e": -1.1}]}], "structure_in_r²SCAN": {"shape": "One Zn lies 0.33 Å from a 2-fold site of Cu, with 2 O at 1.96 Å and 1 Zn at 2.34 Å. One Zn lies 0.34 Å from a 2-fold site of Cu, with 2 O at 1.95 to 1.96 Å and 1 Zn at 2.34 Å. Those two atoms are 2.34 Å apart.", "largest_force_eV_per_Å": 0.03, "triplet_above_the_closed_shell_at_this_structure_and_k_point_eV": 0.9, "nearest_and_most_shifted_atoms": {"columns": "atom, x, y and z (Å from the defect's middle), Bader charge (e), and initial-state shift (eV; Cu 2p, O 1s and Zn 2p) from its own site in the perfect crystal, or for one of the defect's own atoms from its reference", "rows": ["Zn1 0.821 0.833 -0.003 +0.69 -1.56", "Zn2 -0.821 -0.833 0.003 +0.69 -1.56", "O3 -0.208 -2.304 -1.127 -1.13 -0.29", "O4 -2.350 -0.174 1.031 -1.13 -0.28", "O5 0.192 2.321 -1.108 -1.13 -0.28", "O6 2.333 0.194 1.067 -1.13 -0.31", "Cu7 1.222 -0.969 2.066 +0.53 -0.14", "Cu8 -1.270 0.989 2.059 +0.53 -0.15", "Cu9 0.950 -1.207 -2.137 +0.53 -0.12", "Cu10 -0.970 1.241 -2.128 +0.53 -0.13", "Cu11 0.960 -3.285 -0.092 +0.55 +0.00", "Cu12 -1.009 3.264 -0.077 +0.55 -0.01", "Cu13 3.297 -0.974 0.022 +0.55 -0.03", "Cu14 -3.317 1.001 -0.002 +0.55 -0.01", "Cu15 -1.040 -3.182 2.082 +0.55 +0.02", "Cu16 1.001 3.186 2.104 +0.55 +0.04"]}, "references": {"Zn_Cu(+1)": "One Zn lies on a 2-fold site of Cu, with 2 O at 1.85 Å."}, "primitive_cell_Å": ["4.2470 0.0000 0.0000", "0.0000 4.2470 0.0000", "0.0000 0.0000 4.2470"], "supercell_matrix": [[-2, 1, 2], [2, -2, 1], [2, 1, 2]], "nearest_image_Å": 12.7}, "run_times": ["r²SCAN relaxation in VASP, with core levels and a triplet's single point, 2 runs (120 atoms): 1,177 to 1,262 s each on 16 vCPUs (AMD EPYC, Intel Xeon).", "r²SCAN relaxation of the perfect cell in VASP, with core levels (120 atoms): 454 s on 16 vCPUs (AMD EPYC).", "r²SCAN single point in VASP, and its Bader charges in critic2, 3 runs (120 atoms): 435 to 500 s each on 16 vCPUs (AMD EPYC, Intel Xeon).", "r²SCAN single points without a core hole and with each, in VASP, from a semilocal warm-up, 3 runs (120 atoms): 516 to 827 s each on 16 vCPUs (AMD EPYC).", "HSE06 single point without a core hole, in VASP, from a semilocal warm-up, 3 runs (120 atoms): 1,558 to 2,066 s each on 16 vCPUs (AMD EPYC, Intel Xeon).", "HSE06 single point with a core hole, in VASP, from a semilocal warm-up, 4 runs (120 atoms): 1,105 to 1,868 s each on 16 vCPUs (AMD EPYC, Intel Xeon).", "PBEsol single points without a core hole and with each, in VASP, from a semilocal warm-up, 3 runs (120 atoms): 351 to 676 s each on 16 vCPUs (AMD EPYC, Intel Xeon).", "PBEsol single point without a core hole, in VASP, from a semilocal warm-up (120 atoms): 175 s on 16 vCPUs (AMD EPYC)."]}